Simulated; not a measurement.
{"formula": "Ca5LaPt6", "space_group": "Cmmm", "property": "electric field gradients and quadrupole couplings", "method": {"name": "r²SCAN", "program": "dft", "known_error": "These runs use's own PAW data, which differ from the ground state's."}, "notes": ["The gradients are for atoms at rest. Vzz is the tensor's principal value of largest size. A coupling is the size of eQVzz/h, for the isotope's tabulated quadrupole moment Q (Stone, IAEA, INDC(NDS)-0833, 2021). A site's number counts its element's sites in the structure's order.", "Spin–orbit coupling is left out, which can move the gradients at and beside Pt. In our tests it moved some heavy elements' by next to nothing, and Bi's in Bi₂Se₃ by over half."], "caution": "Some of these results are doubtful; see the notes after them.", "structure": {"cell": {"a": 4.961, "b": 14.847, "c": 7.005}, "sites": [["Ca", "2a", 0, 0, 0], ["Ca", "4i", 0, 0.333, 0], ["Ca", "4j", 0, 0.3288, 0.5], ["La", "2d", 0, 0, 0.5], ["Pt", "4l", 0, 0.5, 0.2509], ["Pt", "8n", 0, 0.1651, 0.2476]], "relaxed_in": "r²SCAN", "starting_structure": "a calculated one from the Alexandria database"}, "values": {"sites": {"Ca1": {"Vzz_1e21_V_per_m2": -0.73, "asymmetry": 0.64, "isotope": "43Ca", "quadrupole_coupling_size_MHz": 0.719, "highest_NQR_line_MHz": 0.147}, "Ca2": {"Vzz_1e21_V_per_m2": 0.21, "asymmetry": 0.55, "isotope": "43Ca", "quadrupole_coupling_size_MHz": 0.207, "highest_NQR_line_MHz": 0.043}, "Ca3": {"Vzz_1e21_V_per_m2": -0.25, "asymmetry": 0.13, "isotope": "43Ca", "quadrupole_coupling_size_MHz": 0.251, "highest_NQR_line_MHz": 0.054}, "La": {"Vzz_1e21_V_per_m2": 1.48, "asymmetry": 0.14, "isotope": "139La", "quadrupole_coupling_size_MHz": 7.39, "highest_NQR_line_MHz": 1.58}, "Pt1": {"Vzz_1e21_V_per_m2": -6.68, "asymmetry": 0.93, "Vzz_axis": "along b"}, "Pt2": {"Vzz_1e21_V_per_m2": 6.14, "asymmetry": 0.18, "Vzz_axis": "along its bonds to Ca and La"}}}, "ground_state": {"method": "r²SCAN", "program": "dft", "energy_above_hull_meV_per_atom": 35, "magnetic_order": "none"}, "notes_on_the_results": {"notes": ["At Pt1, a coarser mesh of k-points changes the gradient by 8%.", "At Pt2, a coarser mesh of k-points changes the gradient by 5%.", "By Löwdin's projections in the DFT code, Pt1's d orbitals hold 9.17 electrons, and dxy + dx²−y² − (dxz + dyz)/2 − dz² is −0.04, with z along the axis of Vzz; Pt2's d orbitals hold 9.20 electrons, and dxy + dx²−y² − (dxz + dyz)/2 − dz² is +0.04, with z along the axis of Vzz. These counts move charge from anions to cations, so they compare only between sites with like neighbours, and to about 0.03 electron. A positive imbalance makes Vzz more positive, but uneven p orbitals, which aren't counted, often outweigh it.", "The gradient at Pt1 and Pt2 is what is left of large parts that cancel.", "At Ca1, Ca2, Ca3 and La, a coarser mesh of k-points may change the gradient by up to a quarter, or by 0.04 × 10²¹ V/m² where it is small.", "We haven't compared a gradient at Pt1 and Pt2 with measurement, so the known error doesn't cover it.", "Where the asymmetry is near 1, Vzz's sign and axis say little."]}, "run_times": {"this_property": ["r²SCAN single point with electric field gradients (12 atoms, 756 k-points): 1.8 min on 4 vCPUs (Intel Xeon).", "r²SCAN single point with electric field gradients on a coarser k-mesh as a check (12 atoms, 360 k-points): 86 s on 4 vCPUs (Intel Xeon).", "r²SCAN single point (12 atoms, 360 k-points): 21 s on 16 vCPUs (Intel Xeon).", "Together these used 19 vCPU-minutes."]}}